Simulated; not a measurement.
{"material": "amorphous SiO₂/largely crystalline HfO₂ with an oxide layer of 50% Ac and 50% Ce, at 3.6×10¹⁴ cations/cm²", "family": "thinner and thicker dipole layers between amorphous silica and largely crystalline hafnia", "design": {"dopant": "Ce", "codopant": "Ac", "share": 50, "cations": 4}, "added_cations_1e14_per_cm2": {"Ac": 1.81, "Ce": 1.81}, "method": "Learned potentials made this structure. NEP89 quenched the two films, and PET-MAD relaxed them, and then, with every mass set to 25 u, melted the middle of the stack at 5000 K, held it at 3200 K for 4.5 ps, cooled it to 1400 K in 9 ps and then to 100 K, and relaxed it. r²SCAN at 500 eV (PAW, Γ point, dipole correction) then relaxed it for up to 12 steps, towards 0.12 eV/Å. Atoms tagged 0 stayed where the potentials put them, and those tagged 2 moved as one body. The undoped stacks' and crystalline oxides' values were calculated beforehand in the DFT code, with the same PAW files. A threshold shift is the vacuum step of a blank, which is the same stack with a layer of HfO₂, less this stack's. The blank's layer has as many cations as this one. What HSE06 adds to the blank is taken from a blank with eight. No cell was tested for whether bonds still join the silica to the hafnia.", "check_against_measurements": "At this dose the method failed its check. With La, Al and Y, mean shifts from the blank were 0.165 V off, where predicting no shift gives 0.166, though the three came out in the measured order. From the stack with no layer, which wasn't the check's zero, they were 0.05 V off. The measured values were interpolated or scaled from other doses, and the other elements and quantities are unchecked at this one. No measured shift was compared for Ac. No measured shift was compared for Ce.", "limits": "There is no silicon channel, gate metal or fixed charge, and the layer was put at the interface by hand. The potentials have no explicit long-range electrostatics. PET-MAD's energies favour large dipoles more than r²SCAN's do, so it probably exaggerates differences between layers. The slab's free faces can set its gap. The melt's height is fixed by an assumed volume for each oxide, which the added thickness mostly repeats.", "note": "This is one small glass. Its step scatters from glass to glass by 0.6 to 1.2 V, depending on the layer, so only the mean of many is a prediction. A state's shares are as the DFT code divides it among the atoms, and another division would give other shares.", "zero_of_the_shifts": "The blank only adds HfO₂ to HfO₂, which should shift nothing, yet its vacuum step lies 0.21 ± 0.05 V from that of the stack with no layer, for an unknown cause. So the zero of these shifts is unsure by about that much, and those from the blank were mostly more negative than the measured ones.", "threshold_shift_of_all_cells_V": {"mean": -0.385, "standard_error": 0.079, "cells": 124, "mean_from_the_stack_with_no_layer": -0.179}, "r2SCAN": {"vacuum_step_hafnia_less_silica_eV": -1.381, "slab_gap_eV": 1.43, "highest_filled_state_shares": {"O": 0.95, "Si": 0.03, "Hf": 0.0, "Ce": 0.0, "Ac": 0.01}, "lowest_empty_state_shares": {"O": 0.04, "Si": 0.0, "Hf": 0.0, "Ce": 0.95, "Ac": 0.0}, "threshold_shift_V": -0.19, "largest_force_left_eV_per_angstrom": 0.051, "dopants": {"Ac": {"effective_coordination_number": 4.78, "oxygen_bond_angstrom": 2.521, "share_of_its_oxygens_on_Si": 0.55, "share_of_its_oxygens_on_Hf": 0.73}, "Ce": {"effective_coordination_number": 4.98, "oxygen_bond_angstrom": 2.215, "share_of_its_oxygens_on_Si": 0.2, "share_of_its_oxygens_on_Hf": 0.8}}, "Si_O_Si_bridges": 40, "oxygens_on_one_Si": 16, "O_O_bonds": 0}, "structure_from_the_learned_potentials": {"cell_angstrom": [10.5, 10.5, 28.0], "elements": "O O O O O Si Si O O O O O O O Si O O Si O O O Si Si Si Si O O Si O O O Si O Si O O O O O O O Si O O O Si O Si O O Si Si O O Si O Si O O Si Si O O O Si O Si O O Si O Si Hf Hf Hf Hf Hf O O O O Hf O O Hf O Hf Hf Hf O O O O Hf O Hf O O O O O O O O O O O O O O O Hf Hf O Hf O Hf O O O Hf O Hf O O O O Hf O Hf O Hf Hf Hf O O O O O O O O O Hf Ce Ce Ac O O Ac O O O O O", "tags": "11101111001111100001111010001011000001101101100001000001001011000110000121212121212221212211122211122221221121121221221211112211111121221221221111111111111", "positions_angstrom": [[3.356, 8.521, 13.039], [2.372, 7.73, 10.567], [2.335, 4.599, 10.028], [6.349, 4.383, 5.803], [6.974, 8.933, 9.397], [3.41, 7.492, 11.791], [2.488, 3.116, 10.691], [4.956, 7.741, 11.201], [3.03, 7.819, 6.155], [0.044, 4.913, 8.533], [10.262, 0.174, 10.128], [10.474, 4.037, 12.258], [8.14, 9.957, 11.533], [4.414, 0.147, 14.08], [0.181, 9.873, 14.317], [4.617, 9.996, 6.324], [5.6, 1.878, 5.809], [1.66, 4.864, 8.59], [2.139, 3.711, 7.557], [3.314, 5.974, 12.286], [7.05, 5.058, 17.45], [6.164, 6.628, 10.964], [2.491, 8.979, 9.51], [7.954, 4.515, 6.067], [6.734, 8.931, 17.286], [3.749, 8.804, 8.504], [10.024, 2.492, 7.489], [2.183, 3.877, 5.936], [5.9, 2.121, 10.507], [4.959, 3.397, 7.882], [0.005, 9.838, 12.691], [10.115, 2.922, 11.172], [3.728, 3.622, 5.506], [8.817, 10.15, 6.203], [9.662, 0.844, 5.472], [1.021, 2.878, 5.341], [1.15, 9.013, 8.502], [5.194, 6.765, 14.393], [6.377, 6.448, 9.356], [2.187, 6.271, 7.994], [1.028, 2.433, 10.511], [9.431, 1.684, 15.646], [5.723, 0.973, 8.282], [9.46, 8.336, 9.858], [2.87, 10.223, 10.444], [6.803, 7.678, 8.354], [1.872, 5.429, 5.528], [10.202, 9.527, 8.986], [5.679, 7.827, 7.185], [9.997, 1.303, 17.153], [5.149, 3.364, 6.255], [10.038, 2.383, 5.861], [9.385, 9.998, 7.704], [8.171, 4.303, 7.682], [5.798, 0.552, 6.7], [3.571, 2.281, 9.8], [9.48, 3.697, 8.431], [8.848, 3.365, 5.321], [9.457, 1.704, 12.04], [4.233, 8.568, 6.99], [8.055, 8.629, 10.602], [9.117, 3.265, 9.941], [7.244, 10.468, 6.32], [8.555, 5.945, 5.55], [9.135, 7.288, 6.27], [2.81, 3.152, 12.314], [5.118, 2.298, 9.118], [8.223, 7.359, 7.629], [0.26, 7.228, 6.448], [1.817, 6.752, 6.483], [8.934, 8.699, 5.468], [9.625, 0.166, 11.625], [1.05, 1.396, 22.243], [6.23, 3.434, 16.542], [3.645, 3.146, 21.158], [2.814, 8.517, 17.994], [8.893, 6.646, 21.135], [1.501, 0.218, 14.721], [2.528, 4.894, 20.862], [1.176, 9.747, 18.517], [7.773, 4.897, 20.85], [9.918, 8.465, 18.513], [5.015, 3.15, 22.631], [7.458, 10.14, 22.668], [6.31, 1.394, 22.254], [1.157, 3.228, 18.628], [3.646, 6.648, 21.155], [1.208, 3.658, 13.796], [8.891, 10.146, 21.134], [2.202, 3.143, 22.679], [10.248, 2.863, 14.966], [4.549, 4.7, 17.143], [2.928, 7.571, 16.051], [6.31, 4.896, 22.252], [10.26, 3.145, 22.61], [1.054, 4.893, 22.245], [6.077, 7.568, 17.935], [9.693, 5.903, 16.199], [7.913, 2.099, 16.231], [5.055, 1.402, 20.673], [5.055, 8.396, 20.671], [7.459, 6.646, 22.666], [2.2, 6.646, 22.672], [6.355, 4.288, 14.762], [7.774, 8.395, 20.847], [10.302, 1.399, 20.653], [3.748, 9.787, 16.554], [8.996, 3.012, 19.008], [10.303, 8.4, 20.655], [8.343, 8.599, 17.187], [3.809, 2.99, 19.05], [6.311, 8.393, 22.25], [0.769, 1.234, 18.698], [7.458, 3.147, 22.668], [1.054, 8.397, 22.242], [4.719, 2.042, 16.524], [3.643, 10.149, 21.154], [5.014, 10.149, 22.626], [2.463, 1.41, 17.475], [2.199, 10.146, 22.675], [3.198, 0.95, 15.452], [1.564, 5.46, 14.266], [8.051, 1.403, 18.27], [6.468, 10.382, 17.995], [10.261, 6.647, 22.609], [5.014, 6.647, 22.631], [3.676, 6.815, 18.938], [4.665, 1.219, 18.451], [0.183, 8.378, 14.917], [5.398, 5.801, 18.575], [0.959, 7.435, 17.755], [2.783, 3.519, 17.312], [8.891, 3.147, 21.135], [1.049, 6.692, 15.732], [2.527, 1.398, 20.86], [10.302, 4.894, 20.657], [2.67, 2.975, 15.195], [2.529, 8.4, 20.862], [5.053, 4.9, 20.672], [3.763, 10.038, 19.096], [10.258, 10.152, 22.608], [7.774, 1.395, 20.857], [1.576, 5.051, 16.972], [4.306, 8.556, 14.878], [10.189, 4.894, 18.222], [4.607, 4.88, 13.458], [4.733, 0.291, 11.59], [7.526, 7.398, 11.507], [6.381, 2.445, 18.432], [7.506, 6.533, 15.489], [9.137, 6.667, 19.045], [9.391, 0.28, 14.841], [5.941, 5.306, 11.825], [9.128, 10.338, 19.075], [6.225, 8.807, 15.73]]}, "structure_after_r2SCAN": {"cell_angstrom": [10.5, 10.5, 28.0], "elements": "O O O O O Si Si O O O O O O O Si O O Si O O O Si Si Si Si O O Si O O O Si O Si O O O O O O O Si O O O Si O Si O O Si Si O O Si O Si O O Si Si O O O Si O Si O O Si O Si Hf Hf Hf Hf Hf O O O O Hf O O Hf O Hf Hf Hf O O O O Hf O Hf O O O O O O O O O O O O O O O Hf Hf O Hf O Hf O O O Hf O Hf O O O O Hf O Hf O Hf Hf Hf O O O O O O O O O Hf Ce Ce Ac O O Ac O O O O O", "tags": "11101111001111100001111010001011000001101101100001000001001011000110000121212121212221212211122211122221221121121221221211112211111121221221221111111111111", "positions_angstrom": [[3.361, 8.426, 12.975], [2.382, 7.665, 10.511], [2.365, 4.546, 9.996], [6.349, 4.383, 5.803], [6.972, 8.935, 9.406], [3.437, 7.424, 11.714], [2.511, 3.042, 10.61], [4.983, 7.707, 11.133], [3.03, 7.819, 6.155], [0.044, 4.913, 8.533], [10.216, 0.218, 10.066], [10.528, 4.08, 12.151], [8.154, 9.973, 11.53], [4.557, 0.13, 13.845], [0.333, 9.936, 14.156], [4.617, 9.996, 6.324], [5.6, 1.878, 5.809], [1.66, 4.864, 8.59], [2.139, 3.711, 7.557], [3.429, 5.884, 12.159], [7.244, 5.15, 17.177], [6.204, 6.609, 10.93], [2.481, 8.961, 9.507], [7.954, 4.515, 6.067], [6.924, 9.001, 16.97], [3.749, 8.804, 8.504], [10.024, 2.492, 7.489], [2.183, 3.877, 5.936], [5.93, 2.22, 10.467], [4.959, 3.397, 7.882], [0.095, 9.824, 12.546], [10.138, 2.92, 11.127], [3.728, 3.622, 5.506], [8.817, 10.15, 6.203], [9.662, 0.844, 5.472], [1.021, 2.878, 5.341], [1.15, 9.013, 8.502], [5.342, 6.782, 14.206], [6.424, 6.43, 9.33], [2.187, 6.271, 7.994], [1.033, 2.398, 10.448], [9.602, 1.748, 15.45], [5.723, 0.973, 8.282], [9.474, 8.338, 9.869], [2.84, 10.183, 10.458], [6.803, 7.678, 8.354], [1.872, 5.429, 5.528], [10.202, 9.527, 8.986], [5.679, 7.827, 7.185], [10.192, 1.366, 16.938], [5.149, 3.364, 6.255], [10.038, 2.383, 5.861], [9.385, 9.998, 7.704], [8.171, 4.303, 7.682], [5.798, 0.552, 6.7], [3.583, 2.193, 9.727], [9.48, 3.697, 8.431], [8.848, 3.365, 5.321], [9.497, 1.719, 12.034], [4.233, 8.568, 6.99], [8.073, 8.641, 10.601], [9.108, 3.241, 9.926], [7.244, 10.468, 6.32], [8.555, 5.945, 5.55], [9.135, 7.288, 6.27], [2.851, 3.1, 12.217], [5.132, 2.315, 9.094], [8.223, 7.359, 7.629], [0.26, 7.228, 6.448], [1.817, 6.752, 6.483], [8.934, 8.699, 5.468], [9.646, 0.191, 11.578], [1.264, 1.46, 21.966], [6.441, 3.497, 16.321], [3.858, 3.211, 20.881], [3.01, 8.567, 17.78], [9.107, 6.711, 20.858], [1.645, 0.311, 14.507], [2.742, 4.959, 20.585], [1.367, 9.807, 18.244], [7.987, 4.962, 20.573], [10.103, 8.526, 18.234], [5.229, 3.215, 22.354], [7.671, 10.205, 22.391], [6.523, 1.459, 21.977], [1.357, 3.283, 18.372], [3.859, 6.712, 20.878], [1.348, 3.735, 13.62], [9.105, 10.21, 20.857], [2.416, 3.208, 22.402], [10.42, 2.945, 14.808], [4.744, 4.75, 16.879], [3.13, 7.605, 15.876], [6.524, 4.96, 21.974], [10.474, 3.21, 22.333], [1.268, 4.958, 21.968], [6.207, 7.659, 17.594], [9.905, 5.958, 16.006], [8.097, 2.173, 16.012], [5.268, 1.467, 20.395], [5.269, 8.461, 20.394], [7.672, 6.711, 22.388], [2.414, 6.711, 22.394], [6.561, 4.332, 14.529], [7.988, 8.46, 20.57], [10.516, 1.464, 20.376], [3.911, 9.854, 16.306], [9.185, 3.094, 18.739], [10.516, 8.464, 20.378], [8.524, 8.644, 16.909], [4.013, 3.045, 18.78], [6.525, 8.458, 21.972], [1.004, 1.29, 18.445], [7.672, 3.212, 22.39], [1.268, 8.462, 21.965], [4.932, 2.099, 16.234], [3.857, 10.214, 20.877], [5.228, 10.214, 22.349], [2.676, 1.476, 17.209], [2.413, 10.211, 22.398], [3.377, 1.009, 15.198], [1.681, 5.55, 14.054], [8.243, 1.465, 18.049], [6.665, 10.449, 17.693], [10.475, 6.712, 22.332], [5.228, 6.712, 22.354], [3.876, 6.86, 18.686], [4.867, 1.274, 18.159], [0.338, 8.465, 14.809], [5.606, 5.879, 18.282], [1.165, 7.467, 17.564], [2.979, 3.59, 17.066], [9.105, 3.211, 20.858], [1.258, 6.775, 15.534], [2.74, 1.463, 20.583], [10.516, 4.959, 20.38], [2.872, 3.066, 14.971], [2.743, 8.464, 20.584], [5.266, 4.965, 20.395], [3.961, 10.106, 18.827], [10.472, 10.216, 22.331], [7.987, 1.46, 20.579], [1.777, 5.124, 16.739], [4.482, 8.596, 14.678], [10.388, 4.962, 17.961], [4.74, 4.867, 13.387], [4.893, 0.192, 11.372], [7.535, 7.418, 11.512], [6.569, 2.509, 18.186], [7.736, 6.609, 15.14], [9.329, 6.74, 18.783], [9.539, 0.346, 14.653], [6.05, 5.259, 11.746], [9.308, 10.382, 18.808], [6.442, 8.903, 15.407]]}, "run_times": ["melt and quench of 2 cells with the learned potential PET-MAD, 64 runs (155 atoms): 1,849 to 4,348 s each on 4 vCPUs (AMD EPYC, Intel Xeon).", "r²SCAN relaxation, 128 runs (155 atoms): 403 to 8,822 s each on 16 vCPUs (AMD EPYC, Intel Xeon).", "HSE06 single point, 4 runs (155 atoms): 722 to 1,228 s each on 16 vCPUs (AMD EPYC, Intel Xeon)."]}